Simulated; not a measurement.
{"formula": "ZnFeP2O7", "space_group": "P2_1/c", "property": "altermagnetism and spin splitting", "method": {"name": "r²SCAN+U (U = 2.5 eV on Fe)", "program": "dft", "known_error": "Its classing of a given order agreed with a second analysis for all 137 antiferromagnets in our tests, and r²SCAN overstated the largest splitting by 40% in the one metal that we set against photoemission (Yang et al., arXiv:2405.12575)."}, "notes": ["These values belong to the calculated collinear order, which may well not be the real one, and another order would have others.", "The remaining notes are on the crystal's structure and ground state.", "In our tests on oxides, the gap in r²SCAN with a U missed measured ones by 0.5 eV on average, and was about as often too wide as too narrow.", "r²SCAN+U can choose the wrong magnetic order, or give one to a crystal that really has none."], "caution": "Some of these results are doubtful; see the notes after them.", "values": {"is_altermagnet": true, "largest_spin_moment_within_a_sphere_μB": 3.47, "wave_type": "d", "mean_splitting_in_the_top_1_eV_of_filled_states_eV": 0.002, "mean_splitting_in_the_bottom_1_eV_of_empty_states_eV": 0.007, "largest_splitting_in_those_filled_states_eV": 0.007, "is_clearly_below_other_sorts_of_order": false, "best_other_order_less_best_altermagnet_meV_per_magnetic_atom": -0.1}, "structure": {"cell": {"a": 7.001, "b": 8.431, "c": 9.014, "beta": 112.34}, "sites": [["Zn", "4e", 0.1968, 0.0587, 0.3166], ["Fe", "4e", 0.2655, 0.0669, 0.8901], ["P", "4e", 0.0317, 0.7236, 0.969], ["P", "4e", 0.4373, 0.7355, 0.2571], ["O", "4e", 0.0126, 0.0901, 0.6532], ["O", "4e", 0.0493, 0.6149, 0.3978], ["O", "4e", 0.1249, 0.2312, 0.4505], ["O", "4e", 0.2485, 0.6749, 0.1005], ["O", "4e", 0.3806, 0.2394, 0.2966], ["O", "4e", 0.3872, 0.6052, 0.8067], ["O", "4e", 0.4661, 0.6061, 0.3821]], "relaxed_in": "r²SCAN+U (U = 2.5 eV on Fe)", "starting_structure": "a calculated one from the Materials Project"}, "ground_state": {"method": "r²SCAN+U", "program": "dft", "energy_above_hull_meV_per_atom": 2, "magnetic_order": "antiferromagnetic"}, "notes_on_the_results": {"notes": ["In the calculated order, spins are parallel out to 4.96 Å, and opposed in all of the Fe–Fe pairs at 5.46 Å and in all at 5.55 Å. The real crystal's pattern can be another.", "It is an altermagnet, of d-wave type. No translation or inversion takes one spin's atoms to the other's, but a twofold screw rotation does. So the two spins' bands are split, with a sign that changes across two surfaces through Γ. Of the orders that were searched, the best that isn't an altermagnet lies within 0.5 meV per Fe of it, which is too close to rank. That compares the best order of each sort on the structure and k-points of the search's rougher runs, and so leaves out what each gains by relaxing. An order that alternates from cell to cell is no altermagnet. For each of the 7 distinct ways to double the cell, the one that is most like this order was also run, with no atom moved from this order's own relaxed structure. The lowest of those, which alternates across the (100) planes, lies within 0.5 meV per Fe of it, which is too close to rank. The energy that is given for the best other order counts the lowest of the doubled cells too.", "The splittings leave out spin–orbit coupling, and are between each band and the same band of the other spin at its k-point. A mean splitting is over a mesh of 251 k-points that is skewed to keep off the planes where symmetry allows no splitting. The largest splitting found in the top 1 eV of the filled states is 0.007 eV, between −0.09 and −0.08 eV from the valence top, at a point near k = (0.27, 0.22, 0.24). Bands are paired in order of energy, which understates a splitting where they cross. Here k is in the reciprocal axes of the conventional cell."]}, "run_times": {"this_property": ["r²SCAN+U single point with band energies (44 atoms, 72 k-points, bands at 125 k-points, spin-polarised): 1.9 min on 16 vCPUs (AMD EPYC).", "r²SCAN+U single point, 8 runs (spin-polarised): from 42 s (44 atoms, 48 k-points) to 2.1 min (88 atoms, 24 k-points) on 16 vCPUs (AMD EPYC), summing to 12 min.", "Together these used 3.7 vCPU-hours."]}}